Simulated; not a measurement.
{"formula": "Sr2IrB10", "space_group": "Pbam", "property": "Mössbauer parameters", "of": {"nucleus": "193Ir"}, "method": {"name": "r²SCAN", "program": "dft", "known_error": "These runs use's own PAW data, which differ from the ground state's."}, "notes": ["Spin–orbit coupling is left out, which can move the gradients at and beside Ir. In our tests it moved some heavy elements' by next to nothing, and Bi's in Bi₂Se₃ by over half."], "structure": {"cell": {"a": 5.801, "b": 11.572, "c": 4.253}, "sites": [["Sr", "4g", 0.2052, 0.3647, 0], ["Ir", "2b", 0, 0, 0.5], ["B", "4h", 0.0512, 0.1917, 0.5], ["B", "4h", 0.1209, 0.5436, 0.5], ["B", "4h", 0.1446, 0.6966, 0.5], ["B", "8i", 0.2137, 0.1171, 0.2008]], "relaxed_in": "r²SCAN", "starting_structure": "a calculated one from the Alexandria database"}, "values": {"sites": {"Ir": {"isomer_shift_mm_per_s": 0.96, "quadrupole_splitting_mm_per_s": -4.67, "Vzz_1e21_V_per_m2": -28.2, "asymmetry": 0.69, "Vzz_axis": "at 29° to its shortest bond (to B)"}}}, "ground_state": {"method": "r²SCAN", "program": "dft", "energy_above_hull_meV_per_atom": 91, "magnetic_order": "none"}, "notes_on_the_results": {"notes": ["The parameters are for atoms at rest. Velocities are for the γ ray of 73 keV. The splitting has the sign of eQVzz, for the ground level's tabulated quadrupole moment Q of +751 mb (Stone, IAEA, INDC(NDS)-0833, 2021).", "By Löwdin's projections in the DFT code, Ir's d orbitals hold 7.70 electrons, and dxy + dx²−y² − (dxz + dyz)/2 − dz² is +0.34, with z along the axis of Vzz. These counts move charge from anions to cations, so they compare only between sites with like neighbours, and to about 0.03 electron. A positive imbalance makes Vzz more positive, but uneven p orbitals, which aren't counted, often outweigh it.", "The isomer shift is against Ir metal, from the density at the nucleus by a straight line that is fitted to the measured shifts of 7 sites. So few sites make the known error itself unsure, and five of them are complex ions, which we calculated in salts of our own choice."]}, "run_times": {"this_property": ["r²SCAN single point with electric field gradients (26 atoms, 378 k-points): 98 s on 4 vCPUs (Intel Xeon).", "r²SCAN single point with electric field gradients on a coarser k-mesh as a check (26 atoms, 180 k-points): 51 s on 4 vCPUs (Intel Xeon).", "r²SCAN single point (26 atoms, 288 k-points): 13 s on 16 vCPUs (Intel Xeon).", "Together these used 13 vCPU-minutes."]}}